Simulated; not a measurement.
{"formula": "Fe3Pt4Cu", "space_group": "P4/mmm", "property": "relaxed structure and formation energy", "method": {"name": "r²SCAN", "program": "our DFT code", "known_error": "On magnetic metals in our tests, it missed measured formation enthalpies by 0.08 eV per atom and volumes by 2% on average. Its competing phases and elements may have used any of our builds. Put on one zero, their energies agreed within 0.13 meV per atom in nine of ten, but about one magnetic run in fifty ended in another state."}, "notes": ["A learned potential took the relaxation's first steps, and DFT finished it. No distortion of lower symmetry was looked for, except any that an order of spins or orbitals brings, so the crystal may be unstable against one.", "The values with spin–orbit coupling rest on a further run, with no atom moved and the spins started along c. All the others leave it out. In our tests on six compounds, our DFT code and VASP differed by 0.01 eV per atom on average in the coupling's effect on the formation energy.", "The hull is built from a list of measured and predicted phases of these elements, in the same method. Most of those were relaxed by a learned potential and then loosely by DFT, which in a few left the potential's cell as it was.", "In our tests the cohesive energies of 22 transition metals missed by 0.4 eV per atom on average, and a compound carries its elements' errors in proportion.", "The states at the Fermi level are averaged over about 0.1 eV.", "A label such as Fe1 counts that element's sites, in the structure's order.", "The formation energy is relative to ferromagnetic bcc Fe, fcc Pt and fcc Cu.", "Our list of phases has no other structure of this formula, so none was compared.", "r²SCAN puts the magnetic metals Cr, Fe and Co too low in energy beside many of their compounds, so one that has been made can seem unstable, most of all where that element is among its competing phases. In our tests, the formation energies of CoSb, Co₂P, Zr₂Co, HfCo₂, FeGe, FeSi and Cr₃Si lay about 0.1 to 0.2 eV per atom above measured ones, but those of Pt's alloys with Cr or Fe (CrPt₃, FePt, FePt₃ and Fe₃Pt) lay about as far below.", "r²SCAN can give a metal moments that are too large, or that the real one lacks, and can choose the wrong order."], "structure": {"cell": {"a": 2.745, "c": 14.645}, "sites": [["Fe", "1a", 0, 0, 0], ["Fe", "2g", 0, 0, 0.253], ["Pt", "2h", 0.5, 0.5, 0.1261], ["Pt", "2h", 0.5, 0.5, 0.3762], ["Cu", "1b", 0, 0, 0.5]], "relaxed_in": "r²SCAN", "before_relaxation": {"source": "a calculated one, made by putting other elements into a structure from the Materials Project or the Crystallography Open Database and relaxing it with the learned potential PET-OMat", "space_group": "P4/mmm", "cell": {"a": 2.739, "c": 14.887}, "sites": [["Fe", "1a", 0, 0, 0], ["Fe", "2g", 0, 0, 0.2517], ["Pt", "2h", 0.5, 0.5, 0.1254], ["Pt", "2h", 0.5, 0.5, 0.3741], ["Cu", "1b", 0, 0, 0.5]]}}, "values": {"formation_energy_eV_per_atom": -0.312, "energy_above_hull_meV_per_atom": 22, "cohesive_energy_eV_per_atom": 5.39, "band_gap_eV": 0.0, "states_at_fermi_level_per_eV_per_atom": 0.59, "unenhanced_sommerfeld_coefficient_mJ_per_K2_per_mol_of_atoms": 1.38, "density_g_per_cm3": 15.22, "volume_Å3_per_atom": 13.79, "magnetic_order": "ferromagnetic", "kind_of_order_is_decided_in_this_method": true, "net_moment_μB_per_formula_unit": 10.93, "formation_energy_with_spin_orbit_eV_per_atom": -0.297, "band_gap_with_spin_orbit_eV": 0.0, "states_at_fermi_level_with_spin_orbit_per_eV_per_atom": 0.59, "dimensions_of_bonding": 3, "is_polar": false, "nearest_neighbours_Å": {"Fe–Pt": 2.65, "Pt–Cu": 2.66}, "neighbours": {"Fe1": "8 Pt at 2.68 Å and 4 Fe at 2.74 Å [cuboctahedron]", "Fe2": "8 Pt (4 at 2.65 and 4 at 2.69 Å) and 4 Fe at 2.74 Å [cuboctahedron]", "Pt1": "8 Fe (4 at 2.68 and 4 at 2.69 Å) and 4 Pt at 2.74 Å [cuboctahedron]", "Pt2": "4 Fe at 2.65 Å, 4 Cu at 2.66 Å and 4 Pt at 2.74 Å [cuboctahedron]", "Cu": "8 Pt at 2.66 Å and 4 Cu at 2.74 Å [cuboctahedron]"}, "shortest_distances_of_other_pairs_Å": {"Fe–Cu": 3.62}, "lowest_mixture_of_other_formulas": [{"formula": "FePt", "space_group": "P4/mmm", "share_of_atoms": 0.5, "formation_energy_eV_per_atom": -0.341, "structure_is_from": "the Materials Project"}, {"formula": "FePt2Cu", "space_group": "I4/mmm", "share_of_atoms": 0.5, "formation_energy_eV_per_atom": -0.327, "structure_is_from": "OQMD"}], "energy_above_that_mixture_meV_per_atom": 22}, "run_times": {"relaxation_and_ground_state": ["Our DFT code, r²SCAN single point, 7 runs (spin-polarised): from 6 s (8 atoms, 72 k-points) to 27 s (8 atoms, 784 k-points) on 4 vCPUs, summing to 2.1 min.", "Our DFT code, r²SCAN single point, 5 runs (spin-polarised, light settings): from 11 s to 42 s (both of those: 16 atoms, 200 k-points) on 16 vCPUs (AMD EPYC), summing to 2.1 min.", "Our DFT code, r²SCAN relaxation (8 atoms, 392 k-points, spin-polarised, 5 steps): 34 s on 4 vCPUs (Intel Xeon Platinum 8488C).", "Our DFT code, r²SCAN relaxation (16 atoms, 196 k-points, spin-polarised, 5 steps): 29 s on 16 vCPUs (Intel Xeon).", "Our DFT code, r²SCAN relaxation (16 atoms, 200 k-points, spin-polarised, 5 steps): 4 s on one H100 GPU.", "Our DFT code, r²SCAN single point, 7 runs: from 9 s (8 atoms, 324 k-points, light settings) to 30 s (8 atoms, 784 k-points, spin-polarised) on 4 vCPUs (AMD EPYC), summing to 2.2 min.", "Our DFT code, r²SCAN single point (16 atoms, 392 k-points, spin-polarised): 25 s on 16 vCPUs (AMD EPYC).", "Our DFT code, r²SCAN single point, 2 runs (16 atoms, spin-polarised, light settings): 73 s (196 k-points) and 2.7 min (200 k-points) on 4 vCPUs (Intel Xeon Platinum 8488C).", "Our DFT code, r²SCAN relaxation, 2 runs (8 atoms, spin-polarised): 15 s (392 k-points, 5 steps) and 19 s (784 k-points, 4 steps) on 16 vCPUs (AMD EPYC).", "Our DFT code, r²SCAN relaxation (16 atoms, 196 k-points, spin-polarised, 8 steps): 26 s on one H100 GPU.", "Our DFT code, r²SCAN single point with band energies (8 atoms, 784 k-points, bands at 198 k-points, spin-polarised): 32 s on 16 vCPUs (AMD EPYC).", "Our DFT code, r²SCAN single point with density of states (8 atoms, 162 k-points, 1,296-point k-mesh for the density of states, spin-polarised): 61 s on 4 vCPUs (Intel Xeon Platinum 8259CL).", "Our DFT code, r²SCAN+SOC single point with density of states (8 atoms, 162 k-points, 1,296-point k-mesh for the density of states): 20 min on 4 vCPUs (Intel Xeon Platinum 8259CL).", "Together these used 3.1 vCPU-hours and 30 s of an H100."]}}